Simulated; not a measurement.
{"formula": "Ba2Bi", "space_group": "P4/nmm", "property": "band gap", "method": {"name": "HSE06, without phonons or spin–orbit coupling, but for the values that name the coupling", "program": "dft", "known_error": "We have no test on such magnets, and in our tests on 44 magnetic insulators of 3d metals HSE06 missed the measured gap by 0.7 eV on average."}, "notes": ["Whether the gap is direct is judged in the zone of the magnetic cell, which is twice as large as the crystal's primitive cell and folds its bands.", "That is with the moments along c, and is only an estimate, since a magnet's band edges may be other states in the two methods.", "The remaining notes are on the crystal's structure and ground state.", "r²SCAN+rVV10 can choose the wrong magnetic order, or give one to a crystal that really has none."], "values": {"band_gap_eV": 0.38, "gap_type": "indirect", "least_direct_gap_eV": 0.65, "band_gap_with_spin_orbit_eV": 0.31, "sizes_of_the_largest_moments_within_atomic_spheres_μB": {"Ba": 0.25}}, "structure": {"origin_choice": 2, "cell": {"a": 5.223, "c": 9.717}, "sites": [["Ba", "2a", 0.75, 0.25, 0], ["Ba", "2c", 0.25, 0.25, 0.3588], ["Bi", "2c", 0.25, 0.25, 0.7295]], "relaxed_in": "r²SCAN+rVV10", "starting_structure": "a calculated one from the Alexandria database"}, "ground_state": {"method": "r²SCAN+rVV10", "program": "dft", "energy_above_hull_meV_per_atom": 25, "band_gap_eV": 0.29, "band_gap_with_spin_orbit_eV": 0.22, "magnetic_order": "antiferromagnetic"}, "notes_on_the_results": {"notes": ["The gap with spin–orbit coupling is HSE06's, less the 0.07 eV that the coupling takes from the gap in r²SCAN+rVV10 on this structure.", "The coupling changes the ground state's gap by at most a third, and on average narrows its direct gaps by under a third of the least one, so the bands are taken not to be inverted by it."]}, "run_times": {"this_property": ["HSE06 single point with band energies, 3 runs (12 atoms, 16 k-points, spin-polarised): from 33 s (bands at 6 k-points) to 48 s (bands at 7 k-points) on 16 vCPUs (AMD EPYC), summing to 2.0 min."]}}